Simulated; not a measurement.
{"formula": "SrGd2PtO5", "space_group": "P4/mbm", "property": "relaxed structure and formation energy", "method": {"name": "r²SCAN", "program": "dft", "known_error": "On oxides and halides in our tests, it missed measured formation enthalpies by 0.07 eV per atom and volumes by 1% on average. Its competing phases and elements may have used any of our builds. Put on one zero, their energies agreed within 0.13 meV per atom in nine of ten, but about one magnetic run in fifty ended in another state."}, "notes": ["A learned potential took the relaxation's first steps, and DFT finished it. No distortion of lower symmetry was looked for, except any that an order of spins or orbitals brings, so the crystal may be unstable against one.", "The values with spin–orbit coupling rest on a further run, with no atom moved and the spins started along c. All the others leave it out.", "The hull is built from a list of measured and predicted phases of these elements, in the same method. Most of those were relaxed by a learned potential and then loosely by DFT, which in a few left the potential's cell as it was.", "In our tests the cohesive energies of 22 transition metals missed by 0.4 eV per atom on average, and a compound carries its elements' errors in proportion.", "A label such as O1 counts that element's sites, in the structure's order.", "Our list of phases has no other structure of this formula, so none was compared.", "The gap in r²SCAN is typically 20 to 30% too narrow, by our tests.", "With spin–orbit coupling a gap in r²SCAN is usually too narrow, so it needn't be nearer the real one than the gap without.", "r²SCAN can choose the wrong magnetic order, or give one to a crystal that really has none."], "structure": {"cell": {"a": 6.561, "c": 5.845}, "sites": [["Sr", "2a", 0, 0, 0], ["Gd", "4h", 0.1734, 0.6734, 0.5], ["Pt", "2d", 0, 0.5, 0], ["O", "2b", 0, 0, 0.5], ["O", "8k", 0.3559, 0.8559, 0.2531]], "relaxed_in": "r²SCAN", "before_relaxation": {"source": "a guess, made by putting other elements into a known structure and scaling its cell", "space_group": "P4/mbm", "cell": {"a": 6.642, "c": 5.898}, "sites": [["Sr", "2a", 0, 0, 0], ["Gd", "4h", 0.174, 0.674, 0.5], ["Pt", "2d", 0, 0.5, 0], ["O", "2b", 0, 0, 0.5], ["O", "8k", 0.364, 0.864, 0.248]]}}, "values": {"formation_energy_eV_per_atom": -2.868, "energy_above_hull_meV_per_atom": 34, "cohesive_energy_eV_per_atom": 6.17, "band_gap_eV": 3.0, "gap_is_direct": false, "least_direct_gap_eV": 3.09, "density_g_per_cm3": 8.94, "volume_Å3_per_atom": 13.98, "magnetic_order": "antiferromagnetic", "kind_of_order_is_decided_in_this_method": true, "net_moment_μB_per_formula_unit": 0.0, "formation_energy_with_spin_orbit_eV_per_atom": -2.865, "band_gap_with_spin_orbit_eV": 2.82, "dimensions_of_bonding": 3, "is_polar": false, "nearest_neighbours_Å": {"Pt–O": 1.99, "Gd–O": 2.22, "Sr–O": 2.92}, "neighbours": {"Sr": "10 O at 2.92 Å", "Gd": "8 O (2 at 2.22, 2 at 2.43 and 4 at 2.54 Å)", "Pt": "4 O at 1.99 Å [PtO₄ square, angles 84 to 96°]", "O1": "4 Gd at 2.43 Å and 2 Sr at 2.92 Å", "O2": "1 Pt at 1.99 Å, 3 Gd (1 at 2.22 and 2 at 2.54 Å) and 2 Sr at 2.92 Å"}, "shortest_distances_of_other_pairs_Å": {"Gd–Gd": 3.22, "Sr–Pt": 3.28, "Gd–Pt": 3.34, "Sr–Gd": 3.8}, "lowest_mixture_of_other_formulas": [{"formula": "Gd2O3", "space_group": "Ia-3", "share_of_atoms": 0.556, "formation_energy_eV_per_atom": -3.722, "structure_is_from": "the Materials Project"}, {"formula": "Sr3Pt2O6", "space_group": "C2/c", "share_of_atoms": 0.407, "formation_energy_eV_per_atom": -2.05, "structure_is_by_analogy": true}, {"formula": "Pt", "share_of_atoms": 0.037}], "energy_above_that_mixture_meV_per_atom": 34}, "notes_on_the_results": {"notes": ["Through its 10 O, Sr shares faces with 8 Gd, edges with 4 Sr and 4 Pt, and corners with 2 Sr and 8 Gd. Through its 8 O, Gd shares faces with 4 Sr and 5 Gd, edges with 2 Pt, and corners with 4 Sr, 2 Gd and 2 Pt. Through its 4 O, Pt shares edges with 4 Sr and 4 Gd, and corners with 4 Gd.", "The formation energy is relative to fcc Sr (ferromagnetic in r²SCAN, unlike the real metal; the moments lower that metal by about 8 meV per Sr atom), ferromagnetic hcp Gd, fcc Pt and O₂ molecules.", "The band gap is indirect, from Z to M. The least direct gap lies at a point near k = (0.23, 0.23, 0.5). Here k is in the reciprocal axes of the conventional cell."]}, "run_times": {"relaxation_and_ground_state": ["The learned potential PET-OMat, first guess at the structure, which DFT may not use (18 atoms): 9 s on 4 vCPUs (AMD EPYC).", "r²SCAN single point, 14 runs (spin-polarised): from 14 s (18 atoms, 36 k-points, light settings) to 48 s (36 atoms, 18 k-points, light settings) on 4 vCPUs (Intel Xeon), summing to 6.9 min.", "r²SCAN single point, 2 runs (18 atoms, 144 k-points, spin-polarised): 15 to 27 s each on 16 vCPUs (Intel Xeon).", "r²SCAN relaxation (18 atoms, 36 k-points, spin-polarised, 5 steps): 10 s on 16 vCPUs (Intel Xeon).", "r²SCAN single point with band energies, 3 runs (18 atoms, spin-polarised): from 11 s (36 k-points, bands at 17 k-points) to 35 s (144 k-points, bands at 39 k-points) on 16 vCPUs (Intel Xeon), summing to 76 s.", "r²SCAN+SOC single point with band energies, 2 runs (18 atoms, 36 k-points): 27 s (with a search for the band edges over many further k-points) and 36 s (bands at 17 k-points) on 16 vCPUs (Intel Xeon).", "Together these used 79 vCPU-minutes."]}}